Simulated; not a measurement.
{"formula": "LiCrMo2O8", "space_group": "P-1", "property": "electronic permittivity and Born charges", "method": {"name": "HSE06 perturbation theory, with the ions held, on the structure from r²SCAN+U (U = 1 eV on Cr and 2.7 eV on Mo), in its magnetic order", "program": "dft", "known_error": "In our tests of HSE06 on 15 magnetic insulators, beside four in which it gave no value or didn't finish, the electronic permittivity was typically 6% from the measured one, and no crystal's mean error was much over 10%, except in two compounds of Eu, whose values were 20 and 51% too high."}, "notes": ["The indices and the reflectance, at normal incidence, hold well below the gap and above the vibrations, and the polarisability is by Clausius and Mossotti's relation. A single permittivity is a mean over directions, and the single index and the reflectance follow from the mean electronic permittivity. The principal indices are listed lowest first, and the birefringence is their spread.", "Tensors have x along a and y in the plane of a and b, and a Born tensor is that of the atom at its site's listed position, with a row for each direction of the field. An element's sites are numbered in the structure's order.", "The structure's stability wasn't tested in HSE06.", "The remaining notes are on the crystal's structure and ground state.", "In our tests on oxides, the gap in r²SCAN with a U missed measured ones by 0.5 eV on average, and was about as often too wide as too narrow.", "r²SCAN+U can choose the wrong magnetic order, or give one to a crystal that really has none."], "structure": {"cell": {"a": 6.704, "b": 7.147, "c": 7.251, "alpha": 91.08, "beta": 110.11, "gamma": 105.51}, "sites": [["Li", "2i", 0.2268, 0.0495, 0.2443], ["Cr", "2i", 0.4088, 0.6006, 0.8231], ["Mo", "2i", 0.176, 0.5313, 0.2815], ["Mo", "2i", 0.3315, 0.0747, 0.7834], ["O", "2i", 0.0936, 0.9821, 0.8327], ["O", "2i", 0.1167, 0.5529, 0.8502], ["O", "2i", 0.2402, 0.5346, 0.5389], ["O", "2i", 0.2493, 0.0755, 0.5329], ["O", "2i", 0.282, 0.7714, 0.2427], ["O", "2i", 0.3087, 0.3657, 0.2194], ["O", "2i", 0.4234, 0.3393, 0.8887], ["O", "2i", 0.4802, 0.8863, 0.8405]], "relaxed_in": "r²SCAN+U (U = 1 eV on Cr and 2.7 eV on Mo)", "starting_structure": "a calculated one from the Materials Project"}, "values": {"electronic_permittivity": 3.77, "refractive_index": 1.94, "principal_refractive_indices": [1.915, 1.931, 1.977], "birefringence": 0.062, "reflectance_below_the_gap": 0.102, "electronic_polarisability_Å3_per_formula_unit": 17.9, "electronic_permittivity_tensor": [[3.78, -0.11, 0.04], [-0.11, 3.82, 0], [0.04, 0, 3.71]], "born_charges_e": [{"site": "Li", "mean": 1.41, "tensor": [[1.46, -0.05, -0.1], [-0.06, 1.44, -0.04], [-0.15, 0.01, 1.32]]}, {"site": "Cr", "mean": 4.1, "tensor": [[4.32, -0.37, -0.23], [-0.36, 4.03, 0.17], [0.38, 0.03, 3.94]]}, {"site": "Mo1", "mean": 4.6, "tensor": [[4.89, 0, 0.41], [0.09, 3.94, -0.02], [-0.09, -0.39, 4.97]]}, {"site": "Mo2", "mean": 4.84, "tensor": [[4.21, -0.23, -0.04], [-0.13, 5.96, -0.44], [-0.26, 0.23, 4.35]]}, {"site": "O1", "mean": -1.42, "tensor": [[-2.33, -0.65, 0.34], [-0.77, -1.1, 0.25], [0.12, 0, -0.83]]}, {"site": "O2", "mean": -2.06, "tensor": [[-3.78, -0.92, -1.08], [-0.69, -0.78, -0.21], [-0.92, -0.22, -1.61]]}, {"site": "O3", "mean": -1.82, "tensor": [[-0.78, -0.01, 0.27], [-0.01, -0.62, 0.16], [0.16, 0.21, -4.06]]}, {"site": "O4", "mean": -1.36, "tensor": [[-0.63, -0.01, -0.01], [-0.12, -0.81, 0.32], [0.22, 0.28, -2.63]]}, {"site": "O5", "mean": -1.57, "tensor": [[-1.1, -0.78, 0.15], [-0.69, -2.81, 0.31], [0.38, 0.56, -0.8]]}, {"site": "O6", "mean": -2.0, "tensor": [[-3.5, 1.24, 0.65], [1.02, -1.57, -0.22], [0.51, -0.18, -0.94]]}, {"site": "O7", "mean": -2.42, "tensor": [[-1.0, 0.53, -0.05], [0.29, -4.0, -0.87], [-0.13, -0.67, -2.27]]}, {"site": "O8", "mean": -2.29, "tensor": [[-1.77, 1.25, -0.32], [1.42, -3.68, 0.57], [-0.22, 0.15, -1.43]]}]}, "ground_state": {"method": "r²SCAN+U", "program": "dft", "energy_above_hull_meV_per_atom": 0, "magnetic_order": "antiferromagnetic"}, "run_times": {"this_property": ["HSE06 single point (48 atoms, 12 k-points, spin-polarised): 1.7 min on 16 vCPUs (AMD EPYC).", "HSE06 DFPT permittivity and Born charges with their ground state (48 atoms, 12 k-points, further k-points of its own for the field's response, spin-polarised): 16 min on 32 vCPUs (AMD EPYC).", "Together these used 9.1 vCPU-hours."]}}